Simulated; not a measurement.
{"formula": "Rb2LaDySe4", "space_group": "P2/m", "property": "refractive index and optical absorption", "method": {"name": "r²SCAN+rVV10 by independent particles, moved to HSE06's gap, without excitons, local fields, phonons or spin–orbit coupling", "program": "our DFT code", "known_error": "We have no test with 4f electrons held in the core, and in our tests on 54 other crystals with direct gaps over 1.2 eV, it missed the refractive index measured below the gap by 3% on average."}, "notes": ["The 4f electrons of Dy are held in the core, so every transition from or to them is missing, and the real crystal can absorb light below these onsets. r²SCAN+rVV10 misplaces the f levels of La, so the transitions from or to them are unreliable.", "The onsets share the error of HSE06's gap. In our tests on six semiconductors with 4f electrons in the core, HSE06's gap was narrower than the measured one, mostly an edge of absorption, by 0.35 eV on average and by up to 0.6.", "The remaining notes are on the crystal's structure and ground state.", "Dy is calculated as trivalent, with its 4f electrons held in the core, so their moment and levels are left out. Its PAW file is pslibrary's, regenerated with an added f projector that was set by agreement with VASP.", "The gap in r²SCAN+rVV10 is usually too narrow, but the 4f levels that are left out, above all Pr's and Tb's, can really lie inside a wide gap, and make the real one narrower still."], "values": {"refractive_index_at_long_wavelengths": 2.25, "electronic_permittivity": 5.07, "refractive_index_at_589_nm": 2.4, "refractive_index_at_589_nm_by_polarisation": {"perpendicular to the ab plane": 2.29, "along b": 2.45, "along a": 2.45}, "birefringence_at_long_wavelengths": 0.116, "birefringence_at_589_nm": 0.16, "abbe_number": 11, "onset_of_direct_absorption_at_1_per_μm_eV": 3.22, "onset_above_band_gap_eV": 0.42, "onset_of_direct_absorption_at_10_per_μm_eV": 3.45, "direct_absorption_at_589_nm_per_μm": 0, "efficiency_of_an_ideal_solar_cell_0.5_μm_thick_by_direct_absorption_percent": 2.4}, "structure": {"cell": {"a": 7.479, "b": 4.312, "c": 8.276, "beta": 107.46}, "sites": [["Rb", "1a", 0, 0, 0], ["Rb", "1e", 0.5, 0.5, 0], ["La", "1f", 0, 0.5, 0.5], ["Dy", "1g", 0.5, 0, 0.5], ["Se", "2m", 0.2462, 0, 0.703], ["Se", "2n", 0.2779, 0.5, 0.3014]], "relaxed_in": "r²SCAN+rVV10", "starting_structure": "a calculated one from the Alexandria database"}, "ground_state": {"method": "r²SCAN+rVV10", "program": "our DFT code", "energy_above_hull_meV_per_atom": 10, "magnetic_order_without_4f_moments": "none"}, "notes_on_the_results": {"notes": ["Every transition is moved up by 0.44 eV, which makes the least direct gap 2.82 eV, as in HSE06. That is also its band gap, to within 0.02 eV.", "The transition across r²SCAN+rVV10's least direct gap, at Γ, is weak: its Kane energy 2|p|²/m is 0.01 eV, as a mean over polarisations. That is summed over the 2 transitions within about 0.03 eV of the lowest. The first transition at that point whose mean Kane energy is 1 eV or more lies 0.59 eV higher.", "Direct absorption that is under 1 per μm, but can still matter in a thick piece, begins at the least direct gap of 2.82 eV.", "Some polarisation reaches 1 per μm at 3.17 eV, and at 3.31 eV all of them do, a spread of 0.13 eV. The first polarisation lies along b and the last perpendicular to the ab plane, 90° apart.", "Up to 10 eV, the mean ε₂, smoothed by 0.1 eV, has peaks of 6.5 at 4.0 eV and 7.7 at 6.8 eV.", "Sunlight (AM1.5G) offers 3.1 mA/cm² above the band gap of 2.80 eV, of which a film 500 nm thick on a mirror, with no reflection at its front, absorbs 1.1. With only the radiative loss of a perfect absorber with that gap, a film's efficiency would be 2.4%."]}, "run_times": {"this_property": ["Our DFT code, HSE06 single point with band energies (8 atoms, 48 k-points, bands at 5 k-points): 3.6 min on 16 vCPUs (Intel Xeon).", "Our DFT code, r²SCAN+rVV10 single point with independent-particle optics (8 atoms, 72 k-points, 36-point k-mesh for the optics, 114 bands, k·p interpolation between the k-points): 1.8 min on 4 vCPUs (Intel Xeon).", "Our DFT code, r²SCAN+rVV10 single point with independent-particle optics (8 atoms, 72 k-points, 1 k-point for the optics, 34 empty bands): 52 s on 4 vCPUs (Intel Xeon).", "Together these used 69 vCPU-minutes."]}}